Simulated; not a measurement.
{"formula": "Cu3BrCl3", "space_group": "P6_3/m", "property": "relaxed structure and formation energy", "method": {"name": "r²SCAN+rVV10", "program": "dft", "known_error": "On compounds with a large volume per atom in our tests, it missed measured formation enthalpies by 0.06 eV per atom and volumes by 1.7% on average. Its competing phases and elements may have used any of our builds. Put on one zero, their energies agreed within 0.13 meV per atom in nine of ten, but about one magnetic run in fifty ended in another state."}, "notes": ["A learned potential took the relaxation's first steps, and DFT finished it. No distortion of lower symmetry was looked for, except any that an order of spins or orbitals brings, so the crystal may be unstable against one.", "The hull is built from a list of measured and predicted phases of these elements, in the same method. Most of those were relaxed by a learned potential and then loosely by DFT, which in a few left the potential's cell as it was.", "In our tests the cohesive energies of 22 transition metals missed by 0.4 eV per atom on average, and a compound carries its elements' errors in proportion.", "The states at the Fermi level are averaged over about 0.1 eV.", "The formation energy is relative to fcc Cu, solid Br₂ and Cl₂ molecules.", "Our list of phases has no other structure of this formula, so none was compared.", "r²SCAN binds monovalent Cu in halides too weakly against divalent Cu and the metal, by 0.3 to 0.5 eV for each Cu atom in our tests against measurement. So it makes the real CuCl, CuBr and CuI unstable, and halides with less Cu too stable.", "Without a U, r²SCAN+rVV10 can turn an insulating oxide or halide with moments into a metal.", "r²SCAN+rVV10 can give a metal moments that are too large, or that the real one lacks, and can choose the wrong order."], "caution": "Some of these results are doubtful; see the notes after them.", "structure": {"cell": {"a": 10.152, "c": 3.793}, "sites": [["Cu", "6h", 0.1621, 0.3965, 0.25], ["Br", "2c", "1/3", "2/3", 0.25], ["Cl", "6h", 0.324, 0.2996, 0.25]], "relaxed_in": "r²SCAN+rVV10", "before_relaxation": {"source": "a calculated one from the Alexandria database", "space_group": "P6_3/m", "cell": {"a": 10.304, "c": 3.874}, "sites": [["Cu", "6h", 0.169, 0.3949, 0.25], ["Br", "2c", "1/3", "2/3", 0.25], ["Cl", "6h", 0.3231, 0.2894, 0.25]]}}, "values": {"formation_energy_eV_per_atom": -0.607, "energy_above_hull_meV_per_atom": 39, "cohesive_energy_eV_per_atom": 3.15, "band_gap_eV": 0.0, "states_at_fermi_level_per_eV_per_atom": 0.8, "unenhanced_sommerfeld_coefficient_mJ_per_K2_per_mol_of_atoms": 1.89, "density_g_per_cm3": 3.7, "volume_Å3_per_atom": 24.18, "magnetic_order": "ferromagnetic", "kind_of_order_is_decided_in_this_method": false, "net_moment_μB_per_formula_unit": 0.4, "dimensions_of_bonding": 3, "is_polar": false, "nearest_neighbours_Å": {"Cu–Cl": 2.25, "Cu–Br": 2.4}, "neighbours": {"Cu": "3 Cl (2 at 2.25 and 1 at 2.30 Å) and 1 Br at 2.40 Å [CuCl₃Br tetrahedron, angles 103 to 115°]", "Br": "3 Cu at 2.40 Å", "Cl": "3 Cu (2 at 2.25 and 1 at 2.30 Å)"}, "shortest_distances_of_other_pairs_Å": {"Cu–Cu": 3.79}, "lowest_mixture_of_other_formulas": [{"formula": "Cu3Cl4", "space_group": "I-42m", "share_of_atoms": 0.75, "formation_energy_eV_per_atom": -0.725, "structure_is_from": "OQMD"}, {"formula": "Cu3Br4", "space_group": "P-43m", "share_of_atoms": 0.25, "formation_energy_eV_per_atom": -0.405, "structure_is_from": "OQMD"}], "energy_above_that_mixture_meV_per_atom": 39}, "notes_on_the_results": {"notes": ["Through its 1 Br and 3 Cl, Cu shares corners with 8 Cu (Cu–Cl/Br–Cu 115 to 122°).", "The magnetic order is undecided, since the lowest states are too close to rank with confidence."]}, "run_times": {"relaxation_and_ground_state": ["The learned potential PET-MAD, first guess at the structure, which DFT may not use (14 atoms): 17 s on 4 vCPUs (AMD EPYC).", "r²SCAN+rVV10 single point, 4 runs (14 atoms): from 15 s (72 k-points, light settings) to 38 s (54 k-points, spin-polarised) on 4 vCPUs (Intel Xeon), summing to 1.9 min.", "r²SCAN+rVV10 single point, 7 runs: from 8 s (14 atoms, 325 k-points) to 60 s (14 atoms, 72 k-points, spin-polarised, light settings) on 16 vCPUs, summing to 2.4 min.", "r²SCAN+rVV10 relaxation (14 atoms, 160 k-points, spin-polarised, 6 steps): 21 s on 16 vCPUs (AMD EPYC).", "r²SCAN+rVV10 single point with band energies, 2 runs (14 atoms, 325 k-points, spin-polarised): 15 s (bands at 3 k-points) and 32 s (bands at 113 k-points) on 16 vCPUs (AMD EPYC).", "Together these used 66 vCPU-minutes."]}}